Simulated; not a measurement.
{"formula": "WCo3", "space_group": "I4/mmm", "property": "magnetic ground state among collinear orders", "method": {"name": "r²SCAN", "program": "dft", "known_error": "On metals of V to Ni other than oxides and halides in our tests, it told rightly whether a magnet has a net moment or is an antiferromagnet in 82 of 96, made strong magnets' net moments 14% too large on average, and gave moments to 13 of 22 that have no magnetic order. Its competing phases and elements may have used one too. Put on one zero, their energies agreed within 0.13 meV per atom in nine of ten, but about one magnetic run in fifty ended in another state."}, "notes": ["The moments are spins alone, and a site's is that within a sphere whose radius is about 0.4 of its atom's shortest bond.", "A label such as Co2 counts that element's sites, in the structure's order.", "The values with spin–orbit coupling rest on a further run, with no atom moved and the spins started along c. All the others leave it out.", "r²SCAN puts the magnetic metals Cr, Fe and Co too low in energy beside many of their compounds, so one that has been made can seem unstable, most of all where that element is among its competing phases.", "r²SCAN can give a metal moments that are too large, or that the real one lacks, and can choose the wrong order."], "caution": "Some of these results are doubtful; see the notes after them.", "structure": {"cell": {"a": 3.592, "c": 14.222}, "sites": [["W", "4e", 0, 0, 0.1262], ["Co", "4c", 0, 0.5, 0], ["Co", "4d", 0, 0.5, 0.25], ["Co", "4e", 0, 0, 0.3779]], "relaxed_in": "r²SCAN", "starting_structure": "a calculated one from the Alexandria database"}, "values": {"magnetic_order": "antiferromagnetic", "kind_of_order_is_decided_in_this_method": true, "net_moment_μB_per_formula_unit": 0.0, "site_moments_μB": {"W": [0.14, -0.14], "Co2": [0.87, -0.87], "Co3": [1.3, -1.3]}, "with_spin_orbit": {"sizes_of_spin_moments_μB": {"Co": {"from": 0.0, "to": 1.29}}}, "without_it_on_the_same_k_points": {"sizes_of_spin_moments_μB": {"Co": {"from": 0.0, "to": 1.29}}}, "list_of_orders": [{"order": "the ground state's order (spins opposed in none of the Co2–Co2 pairs at 2.54 Å, all of the Co3–Co3 pairs at 3.49 Å and none at 4.42 Å)", "energy_meV_per_magnetic_atom": -8.2}, {"order": "parallel spins", "energy_meV_per_magnetic_atom": 0}, {"order": "spins opposed in half of the Co2–Co2 pairs at 2.54 Å, all of the Co3–Co3 pairs at 3.49 Å and half at 4.42 Å", "energy_meV_per_magnetic_atom": 21}, {"order": "spins opposed in all of the Co1–Co3 pairs at 2.50 Å, half of the Co2–Co2 pairs at 2.54 Å, none of the Co3–Co3 pairs at 3.49 Å and half at 4.42 Å", "energy_meV_per_magnetic_atom": 32}]}, "ground_state": {"method": "r²SCAN", "program": "dft", "energy_above_hull_meV_per_atom": 140}, "notes_on_the_results": {"notes": ["By their coarse meshes of k-points, the list's energies can be several meV off.", "Another structure of this formula, a measured one (COD 1524836) in space group P6_3/mmc, lies 52 meV per atom below the crystal.", "Spins are parallel out to 2.56 Å, and opposed in all of the Co3–Co3 pairs at 3.47 Å and in none of the Co2–Co2 pairs at 3.59 Å. The spins form (001) layers 1.8 to 3.5 Å apart, three up and three down.", "This is the lowest state found from 17 collinear starts. The list's distances and energies, per magnetic atom, are from rougher runs with fewer k-points, on the structure relaxed from parallel spins. With the two compared states relaxed and with the full k-points, this state lies 10.0 meV per magnetic atom below parallel spins. The list leaves out further states, from +33 up. The atoms that count as magnetic here are 2/3 of the Co."]}}